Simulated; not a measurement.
{"material": "amorphous SiO₂/largely crystalline HfO₂ with an oxide layer of 75% Ho and 25% Ce", "family": "dipole layers between amorphous silica and largely crystalline hafnia", "design": {"dopant": "Ho", "codopant": "Ce", "share": 25}, "added_cations_1e14_per_cm2": {"Ce": 1.81, "Ho": 5.44}, "method": "Learned potentials made this structure. NEP89 quenched the two films, and PET-MAD relaxed them, and then, with every mass set to 25 u, melted the middle of the stack at 5000 K, held it at 3200 K for 4.5 ps, cooled it to 1400 K in 9 ps and then to 100 K, and relaxed it. r²SCAN in our DFT code at 500 eV (PAW, Γ point, dipole correction) then relaxed it for up to 12 steps, towards 0.12 eV/Å. Atoms tagged 0 stayed where the potentials put them, and those tagged 2 moved as one body. The undoped stacks' and crystalline oxides' values were calculated beforehand in our DFT code, with the same PAW files. A threshold shift is the vacuum step of a blank, which is the same stack with a layer of HfO₂, less this stack's. The learned potential is poor for open 4f shells, so it melted Y in place of Ho, and only the DFT relaxation tells the two apart. There Ho is trivalent, with its 4f electrons held in the core, so their levels are left out of the gap.", "check_against_measurements": "This method missed its check: for six elements, differences between mean shifts were 0.32 V off, where 0.25 was allowed and predicting no change gives 0.44. That supports a large change's direction, and not its size. The other quantities are unchecked. No measured shift was compared for Ce. No measured shift was compared for Ho.", "limits": "There is no silicon channel, gate metal or fixed charge, and the layer was put at the interface by hand. The potentials have no explicit long-range electrostatics. PET-MAD's energies favour large dipoles more than r²SCAN's do, so it probably exaggerates differences between layers. The slab's free faces can set its gap. The melt's height is fixed by an assumed volume for each oxide, which the added thickness mostly repeats.", "note": "This is one small glass. Its step scatters from glass to glass by 0.6 to 1.2 V, depending on the layer, so only the mean of many is a prediction. A state's shares are as our DFT code divides it among the atoms, and another division would give other shares.", "caution": "Some of these results are doubtful; see the notes after them.", "zero_of_the_shifts": "The blank only adds HfO₂ to HfO₂, which should shift nothing, yet its vacuum step lies 0.26 ± 0.05 V from that of the stack with no layer, for an unknown cause. So the zero of these shifts is unsure by about that much, and those from the blank were mostly more negative than the measured ones.", "threshold_shift_of_all_cells_V": {"mean": -0.411, "standard_error": 0.067, "cells": 126, "mean_from_the_stack_with_no_layer": -0.133}, "r2SCAN": {"vacuum_step_hafnia_less_silica_eV": -1.69, "slab_gap_eV": 1.178, "highest_filled_state_shares": {"Si": 0.04, "O": 0.95, "Hf": 0.0, "Ce": 0.0, "Ho": 0.01}, "lowest_empty_state_shares": {"Si": 0.0, "O": 0.05, "Hf": 0.0, "Ce": 0.95, "Ho": 0.0}, "threshold_shift_V": -0.151, "largest_force_left_eV_per_angstrom": 0.1, "dopants": {"Ce": {"effective_coordination_number": 4.59, "oxygen_bond_angstrom": 2.2, "share_of_its_oxygens_on_Si": 0.5, "share_of_its_oxygens_on_Hf": 0.4}, "Ho": {"effective_coordination_number": 5.46, "oxygen_bond_angstrom": 2.261, "share_of_its_oxygens_on_Si": 0.4, "share_of_its_oxygens_on_Hf": 0.6}}, "Si_O_Si_bridges": 39, "oxygens_on_one_Si": 18, "O_O_bonds": 0}, "structure_from_the_learned_potentials": {"cell_angstrom": [10.5, 10.5, 29.0], "elements": "Si O O O O Si Si O O O Si O Si O O Si Si O Si Si O O O O O O O Si O O Si O O O O O O O Si O Si Si O O Si O Si O O O O Si O O O O Si O O O Si O O Si O O Si O O Si Si Si O O O O Hf O O Hf Hf O O O O O Hf O O O O O Hf O O O Hf O O O O O O Hf O O Hf Hf Hf O O O O O Hf O O Hf Hf Hf O O Hf O O Hf O O O O Hf Hf O O Hf O Hf O Hf Hf O Hf Hf O Ce O Ho O O O Ce Ho O Ho O O O Ho O O Ho O O Ho O", "tags": "111110100100100011010101010011010011110010011010100100100001111001011011112111211211121112121122212211112122121221111112222221212122112222122222111111111111111111111", "positions_angstrom": [[7.323, 9.281, 13.362], [6.094, 6.61, 15.844], [2.407, 9.418, 11.999], [8.01, 7.845, 13.377], [6.631, 9.487, 11.87], [1.683, 9.349, 5.816], [9.107, 6.918, 9.49], [3.358, 4.165, 8.412], [4.925, 0.256, 5.573], [8.043, 7.972, 10.158], [9.61, 0.079, 6.0], [5.833, 0.377, 8.04], [2.461, 1.606, 13.091], [0.012, 7.313, 8.692], [5.95, 8.423, 5.244], [5.747, 9.278, 8.31], [8.589, 2.664, 9.853], [1.836, 0.743, 14.356], [7.364, 8.308, 6.088], [6.531, 3.752, 11.598], [2.105, 6.207, 7.659], [0.327, 4.874, 12.503], [8.967, 1.576, 5.822], [0.345, 5.989, 15.185], [4.511, 8.769, 7.365], [5.535, 9.011, 9.847], [7.072, 8.589, 7.671], [4.584, 9.181, 5.771], [8.611, 1.326, 10.801], [1.668, 1.465, 11.693], [1.116, 0.447, 8.121], [2.608, 3.118, 13.711], [8.209, 4.13, 6.512], [3.106, 8.949, 5.093], [7.412, 6.996, 18.195], [3.433, 6.01, 12.373], [7.402, 3.679, 10.205], [8.312, 0.101, 13.398], [8.014, 2.541, 6.744], [8.266, 6.064, 8.413], [10.167, 6.712, 16.454], [0.682, 6.831, 7.288], [0.907, 7.991, 6.209], [10.333, 10.182, 11.84], [6.603, 8.231, 10.851], [1.533, 2.036, 8.106], [7.29, 7.359, 16.583], [8.243, 2.182, 8.316], [1.487, 5.133, 10.047], [2.145, 10.183, 7.128], [6.48, 2.259, 6.336], [1.355, 10.38, 11.262], [10.131, 0.107, 7.558], [10.202, 5.732, 6.632], [6.043, 9.557, 14.332], [7.892, 6.78, 5.919], [8.597, 5.654, 6.863], [3.987, 2.076, 7.146], [8.492, 9.428, 5.68], [9.565, 6.034, 10.754], [0.138, 4.791, 10.881], [3.803, 6.346, 9.772], [9.988, 3.476, 10.154], [5.31, 1.259, 6.777], [0.48, 10.253, 5.122], [3.695, 1.862, 9.659], [3.064, 2.584, 8.344], [1.27, 10.348, 9.624], [5.786, 6.977, 11.4], [2.675, 5.5, 8.979], [4.522, 5.954, 11.187], [9.26, 0.832, 12.228], [3.921, 0.898, 12.906], [7.266, 8.984, 16.726], [2.061, 9.344, 22.094], [2.237, 2.662, 17.993], [0.405, 3.748, 17.906], [7.339, 0.174, 20.279], [9.06, 9.344, 22.092], [4.164, 6.675, 16.324], [2.113, 6.446, 19.776], [3.812, 9.017, 23.906], [3.768, 6.979, 18.336], [1.905, 0.104, 18.126], [9.038, 0.143, 18.254], [2.057, 1.371, 21.892], [5.88, 0.056, 16.11], [0.282, 5.606, 20.273], [7.359, 5.508, 20.27], [5.56, 4.092, 22.092], [5.55, 5.054, 18.137], [9.061, 4.095, 22.095], [5.627, 6.41, 19.647], [0.322, 0.192, 20.246], [3.81, 1.324, 23.846], [0.309, 6.577, 23.857], [3.812, 10.456, 22.376], [9.042, 2.908, 17.892], [7.311, 6.575, 23.852], [2.062, 4.095, 22.09], [0.31, 2.678, 19.684], [4.995, 2.522, 17.794], [3.768, 0.182, 20.197], [5.444, 1.533, 19.678], [0.313, 3.766, 23.905], [5.711, 8.369, 19.556], [5.56, 7.871, 23.482], [0.31, 10.458, 22.376], [7.386, 9.278, 18.819], [7.309, 3.766, 23.907], [1.931, 5.092, 18.35], [0.31, 9.019, 23.905], [9.058, 1.372, 21.895], [3.775, 2.739, 20.018], [3.772, 4.059, 18.426], [4.14, 0.714, 15.631], [3.872, 5.414, 20.257], [8.968, 1.639, 19.641], [9.045, 6.396, 19.658], [9.06, 7.872, 23.483], [9.062, 6.623, 21.898], [3.812, 6.575, 23.854], [5.56, 2.62, 23.482], [5.558, 1.37, 21.896], [0.31, 1.325, 23.848], [2.05, 1.465, 19.728], [7.309, 9.017, 23.906], [7.152, 1.594, 16.025], [5.558, 6.618, 21.898], [9.181, 8.338, 19.491], [9.061, 2.62, 23.481], [2.06, 7.872, 23.486], [5.753, 0.057, 18.208], [7.142, 2.605, 19.503], [0.311, 5.21, 22.383], [5.562, 9.342, 22.09], [3.811, 5.209, 22.381], [7.311, 1.324, 23.853], [0.28, 9.463, 18.536], [7.311, 5.207, 22.38], [2.059, 6.623, 21.901], [2.061, 2.62, 23.478], [7.312, 10.458, 22.379], [3.81, 3.766, 23.906], [9.161, 2.22, 15.153], [9.901, 5.707, 17.771], [6.963, 3.469, 17.324], [4.342, 8.77, 16.426], [5.133, 4.478, 11.154], [1.71, 8.294, 19.396], [2.152, 5.332, 13.887], [3.375, 9.545, 14.16], [8.644, 6.891, 15.84], [3.749, 9.222, 18.485], [0.213, 8.128, 16.976], [0.566, 3.012, 16.05], [9.724, 2.116, 13.102], [4.956, 0.868, 11.023], [8.336, 4.051, 15.336], [3.012, 7.188, 14.785], [2.736, 2.292, 15.866], [7.35, 4.613, 12.676], [3.501, 4.662, 16.175], [8.758, 5.754, 13.678], [6.188, 2.238, 11.973]]}, "structure_after_r2SCAN": {"cell_angstrom": [10.5, 10.5, 29.0], "elements": "Si O O O O Si Si O O O Si O Si O O Si Si O Si Si O O O O O O O Si O O Si O O O O O O O Si O Si Si O O Si O Si O O O O Si O O O O Si O O O Si O O Si O O Si O O Si Si Si O O O O Hf O O Hf Hf O O O O O Hf O O O O O Hf O O O Hf O O O O O O Hf O O Hf Hf Hf O O O O O Hf O O Hf Hf Hf O O Hf O O Hf O O O O Hf Hf O O Hf O Hf O Hf Hf O Hf Hf O Ce O Ho O O O Ce Ho O Ho O O O Ho O O Ho O O Ho O", "tags": "111110100100100011010101010011010011110010011010100100100001111001011011112111211211121112121122212211112122121221111112222221212122112222122222111111111111111111111", "positions_angstrom": [[7.314, 9.389, 13.256], [6.155, 6.843, 15.626], [2.303, 9.431, 12.054], [7.971, 7.942, 13.242], [6.697, 9.616, 11.743], [1.683, 9.349, 5.816], [9.11, 6.928, 9.477], [3.358, 4.165, 8.412], [4.925, 0.256, 5.573], [8.066, 8.008, 10.126], [9.61, 0.079, 6.0], [5.833, 0.377, 8.04], [2.495, 1.697, 12.939], [0.012, 7.313, 8.692], [5.95, 8.423, 5.244], [5.747, 9.278, 8.31], [8.573, 2.706, 9.832], [1.902, 0.898, 14.262], [7.364, 8.308, 6.088], [6.554, 3.843, 11.588], [2.105, 6.207, 7.659], [0.332, 4.904, 12.499], [8.967, 1.576, 5.822], [0.411, 6.182, 15.037], [4.511, 8.769, 7.365], [5.518, 8.998, 9.833], [7.072, 8.589, 7.671], [4.584, 9.181, 5.771], [8.556, 1.367, 10.773], [1.609, 1.497, 11.611], [1.116, 0.447, 8.121], [2.705, 3.216, 13.524], [8.209, 4.13, 6.512], [3.106, 8.949, 5.093], [7.485, 7.216, 17.976], [3.44, 6.13, 12.307], [7.378, 3.717, 10.171], [8.315, 0.189, 13.377], [8.014, 2.541, 6.744], [8.266, 6.064, 8.413], [10.221, 6.922, 16.278], [0.682, 6.831, 7.288], [0.907, 7.991, 6.209], [10.28, 10.217, 11.784], [6.634, 8.279, 10.821], [1.533, 2.036, 8.106], [7.356, 7.576, 16.366], [8.243, 2.182, 8.316], [1.497, 5.14, 10.056], [2.145, 10.183, 7.128], [6.48, 2.259, 6.336], [1.318, 10.396, 11.242], [10.131, 0.107, 7.558], [10.202, 5.732, 6.632], [6.003, 9.681, 14.17], [7.892, 6.78, 5.919], [8.597, 5.654, 6.863], [3.987, 2.076, 7.146], [8.492, 9.428, 5.68], [9.561, 6.057, 10.758], [0.138, 4.812, 10.878], [3.82, 6.372, 9.726], [9.971, 3.508, 10.15], [5.31, 1.259, 6.777], [0.48, 10.253, 5.122], [3.715, 1.882, 9.664], [3.064, 2.584, 8.344], [1.273, 10.322, 9.61], [5.808, 7.045, 11.399], [2.675, 5.5, 8.979], [4.546, 6.029, 11.144], [9.241, 0.885, 12.177], [3.918, 0.931, 12.688], [7.335, 9.203, 16.502], [2.148, 9.592, 21.87], [2.312, 2.884, 17.787], [0.491, 3.983, 17.693], [7.425, 0.412, 20.044], [9.147, 9.592, 21.868], [4.24, 6.891, 16.153], [2.199, 6.677, 19.557], [3.899, 9.266, 23.682], [3.85, 7.225, 18.161], [1.997, 0.327, 17.906], [9.131, 0.364, 18.016], [2.144, 1.619, 21.668], [5.953, 0.294, 15.894], [0.369, 5.846, 20.052], [7.44, 5.731, 20.044], [5.648, 4.34, 21.868], [5.601, 5.289, 17.888], [9.148, 4.344, 21.872], [5.708, 6.639, 19.426], [0.404, 0.422, 20.022], [3.897, 1.573, 23.623], [0.397, 6.825, 23.633], [3.899, 10.705, 22.152], [9.14, 3.106, 17.658], [7.398, 6.824, 23.628], [2.149, 4.344, 21.867], [0.393, 2.908, 19.467], [5.079, 2.746, 17.588], [3.857, 0.416, 19.973], [5.53, 1.757, 19.448], [0.4, 4.014, 23.682], [5.809, 8.593, 19.348], [5.647, 8.12, 23.258], [0.397, 10.707, 22.153], [7.466, 9.506, 18.589], [7.396, 4.014, 23.684], [2.021, 5.328, 18.12], [0.397, 9.268, 23.682], [9.145, 1.62, 21.672], [3.857, 2.968, 19.815], [3.851, 4.266, 18.228], [4.216, 0.915, 15.435], [3.955, 5.633, 20.034], [9.057, 1.861, 19.404], [9.124, 6.634, 19.458], [9.147, 8.12, 23.259], [9.149, 6.871, 21.674], [3.899, 6.824, 23.63], [5.647, 2.868, 23.258], [5.645, 1.619, 21.672], [0.397, 1.574, 23.625], [2.135, 1.69, 19.51], [7.396, 9.265, 23.683], [7.217, 1.834, 15.87], [5.645, 6.867, 21.675], [9.258, 8.568, 19.275], [9.148, 2.869, 23.258], [2.147, 8.121, 23.262], [5.813, 0.268, 17.983], [7.23, 2.837, 19.264], [0.398, 5.459, 22.159], [5.649, 9.59, 21.866], [3.899, 5.458, 22.157], [7.398, 1.573, 23.629], [0.372, 9.688, 18.33], [7.398, 5.456, 22.156], [2.146, 6.871, 21.677], [2.148, 2.869, 23.254], [7.399, 10.707, 22.155], [3.898, 4.015, 23.682], [9.239, 2.419, 15.033], [9.96, 5.922, 17.589], [7.051, 3.696, 17.125], [4.374, 8.973, 16.243], [5.15, 4.553, 11.146], [1.803, 8.529, 19.186], [2.202, 5.432, 13.833], [3.407, 9.674, 14.057], [8.716, 7.107, 15.642], [3.831, 9.447, 18.286], [0.28, 8.334, 16.792], [0.673, 3.269, 15.832], [9.759, 2.178, 13.004], [5.108, 0.976, 10.934], [8.416, 4.274, 15.226], [3.051, 7.346, 14.653], [2.819, 2.467, 15.679], [7.394, 4.735, 12.616], [3.53, 4.864, 15.932], [8.814, 5.9, 13.541], [6.214, 2.347, 12.032]]}, "notes_on_the_results": {"known_limit": "Where our DFT code holds a lanthanide's 4f shell in the core, it uses pslibrary's PAW files with an added f projector. That projector was set by agreement with VASP, so a repeat in VASP isn't wholly independent. "}, "run_times": ["melt and quench of 2 cells with the learned potential PET-MAD, 64 runs (165 atoms): 2,097 to 5,542 s each on 4 vCPUs (AMD EPYC, Intel Xeon).", "r²SCAN relaxation in our DFT code, 128 runs (165 atoms): 341 to 6,477 s each on 16 vCPUs (AMD EPYC, Intel Xeon).", "HSE06 single point in our DFT code, 4 runs (165 atoms): 601 to 777 s each on 16 vCPUs (AMD EPYC)."]}